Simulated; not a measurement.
{"formula": "TlBi2O4Cl", "space_group": "P4/mmm", "property": "spin–orbit splittings at the band edges", "method": {"name": "r²SCAN with spin–orbit coupling", "program": "dft", "known_error": "In our tests on 11 semiconductors with no atom heavier than tellurium, r²SCAN's split-off energies were typically 5% under the measured ones (in Carrier and Wei, arXiv:cond-mat/0403409), while its gaps are usually too narrow, and its spin splittings have had only one test against measurement (Sakano et al., arXiv:1205.3005)."}, "notes": ["The bands, and so the gap, were made self-consistent with spin–orbit coupling, with no atom moved.", "The crystal has an inversion, which with time reversal keeps every level twofold, so no band's spins are split.", "The remaining notes are on the crystal's structure and ground state.", "The gap in r²SCAN is typically 20 to 30% too narrow, by our tests.", "With spin–orbit coupling a gap in r²SCAN is usually too narrow, so it needn't be nearer the real one than the gap without."], "values": {"r²SCAN_gap_without_the_coupling_eV": 1.77, "r²SCAN_gap_with_the_coupling_eV": 1.64, "valence_top_at": "R", "conduction_bottom_at": "Γ", "valence_spin_splitting_meV": 0, "valence_spin_splitting_coefficient_α_eV_Å": 0, "conduction_spin_splitting_meV": 0, "conduction_spin_splitting_coefficient_α_eV_Å": 0}, "structure": {"cell": {"a": 3.861, "c": 9.026}, "sites": [["Tl", "1a", 0, 0, 0], ["Bi", "2h", 0.5, 0.5, 0.2772], ["Cl", "1b", 0, 0, 0.5], ["O", "4i", 0, 0.5, 0.1548]], "relaxed_in": "r²SCAN", "starting_structure": "a calculated one, made by putting other elements into a structure from the Materials Project or the Crystallography Open Database and relaxing it with the learned potential PET-OMat"}, "ground_state": {"method": "r²SCAN", "program": "dft", "energy_above_hull_meV_per_atom": 0, "magnetic_order": "none"}, "notes_on_the_results": {"notes": ["Without the coupling, neither edge is a threefold level that lies clear of the other bands, so no split-off energy is given."]}, "run_times": {"this_property": ["r²SCAN+SOC single point with band energies (8 atoms, 72 k-points, with a search for the band edges over many further k-points): 7 s on 16 vCPUs (Intel Xeon)."]}}